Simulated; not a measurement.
{"material": "amorphous Ta₈₂Nb₁₈ oxide", "family": "optical oxide films and glasses", "design": {"base": "Ta", "second": "Nb", "second_percent": 18, "third": null, "third_percent": 0, "fourth": null, "fourth_percent": 0}, "nominal_atomic_percent": {"Nb": 5.14, "O": 71.43, "Ta": 23.43}, "method": "One cell of this glass, which learned potentials quenched from the melt and DFT then relaxed. One cell's values scatter about the glass's. Springs kept the hot anions from pairing. So fast a quench leaves more disorder than a real glass has, and the composition may really crystallise or unmix. VASP then calculated the cells in r²SCAN+rVV10 at one k-point, without spin. A cell counts as relaxed if no force is over 0.15 eV/Å. A learned potential proposes how the ions follow a strain or a field, and directions in which it slides are pinned. That can leave one cell's modulus a fifth too high. The moduli are Voigt's averages, an upper bound. Neighbours are counted within 1.32 times the cation's usual distance to its three nearest anions, and their means are over the cations. The mean bond length averages each kind of bond's median. The formation energy is from the elements' crystals and molecules, whose runs had their own cutoff and k-meshes, with no correction. The electrons' responses are plain r²SCAN's. The spectrum is of independent electrons on a finer mesh, with the empty bands raised by HSE06's shift. Tauc's line is fitted where α is 30,000 to 200,000 per cm, and no gap is given where it ends well below the cells' lowest transitions. The index is at 633 nm, from ε∞ in a finite field, with that spectrum's dispersion.", "check_against_measurements": {"summary": "Against measurements on dense films and bulk glasses of oxides and oxynitrides, this method's mean error, and its root-mean-square error in a change, were: density 1% low and 5% (45 cases); Young's modulus 18% low and 21% (29 cases); index 1% high and 3% (34 cases); dielectric constant κ 3% low and 37% (76 cases); Tauc gap 13% low and 23% (31 cases, and 1 with no value). Over amorphous materials of all sorts, they were 1% high and 2% for 50 bond lengths, and 1% high and 13% for 53 coordination numbers. No formation energy or thermal conductivity was compared.", "properties": {"density": {"bar": "met", "least_change_taken_as_resolved": "12%"}, "Young's modulus": {"bar": "missed, with an error in a change of 21% (23% among films), against a bar of 11% and 64% for predicting no change", "least_change_taken_as_resolved": "26%"}, "refractive index": {"bar": "missed, with an error in a change of 4.1% among films, against a bar of 3.5% and 19% for predicting no change", "least_change_taken_as_resolved": "7%"}, "dielectric constant κ": {"bar": "missed, with an error in a change of 37% (45% among films), against a bar of 15% and 90% for predicting no change", "least_change_taken_as_resolved": "57%"}, "Tauc gap": {"bar": "missed, with an error in a change of 23%, against a bar of 9% and 39% for predicting no change", "least_change_taken_as_resolved": "26%"}, "mean bond length": {"bar": "missed, with an error in a change of 2.7% among films, against a bar of 2% and 22% for predicting no change", "least_change_taken_as_resolved": "4%"}, "mean coordination number": {"bar": "missed, with an error in a change of 13% (15% among films), against a bar of 10% and 69% for predicting no change", "least_change_taken_as_resolved": "17%"}}}, "atoms_in_the_cell": {"Nb": 5, "O": 70, "Ta": 23}, "density_g_per_cm3": 7.016, "youngs_modulus_gpa": 117.012, "mean_coordination": 5.786, "mean_bond_length_angstrom": 1.972, "formation_energy_ev_per_atom": -2.994, "bulk_modulus_gpa": 99.292, "shear_modulus_gpa": 44.881, "failures": [], "structure_from_the_learned_potential": {"cubic_cell_side_angstrom": 11.132, "positions_angstrom": {"Nb": [[9.121, 0.333, 0.55], [9.152, 3.266, 8.793], [3.155, 1.813, 2.484], [9.275, 5.43, 6.415], [7.344, 1.18, 6.285]], "O": [[0.711, 11.097, 8.423], [7.395, 7.512, 9.193], [6.771, 9.781, 8.473], [2.934, 5.887, 10.761], [10.067, 3.792, 7.201], [9.596, 9.451, 8.817], [2.102, 9.886, 10.301], [8.262, 8.702, 3.86], [6.188, 6.119, 7.132], [3.781, 3.523, 9.545], [8.863, 7.973, 1.315], [8.691, 5.255, 8.352], [0.465, 2.535, 5.129], [1.634, 3.704, 0.361], [2.638, 6.274, 3.172], [4.509, 5.67, 5.217], [7.148, 1.166, 1.215], [8.638, 10.895, 2.505], [10.742, 9.257, 5.317], [8.973, 7.308, 6.81], [8.084, 6.071, 2.911], [8.363, 10.129, 6.308], [6.299, 7.758, 0.596], [6.902, 2.765, 5.565], [4.681, 5.556, 1.34], [0.056, 7.831, 10.547], [3.489, 8.151, 1.357], [2.23, 9.164, 4.218], [5.692, 1.056, 7.13], [0.713, 8.456, 7.868], [0.316, 4.116, 2.761], [10.582, 5.454, 5.148], [3.682, 0.55, 9.018], [4.298, 3.365, 6.393], [2.766, 9.562, 6.898], [7.733, 3.748, 1.462], [2.184, 4.314, 4.927], [5.875, 4.197, 3.759], [2.705, 2.147, 7.556], [3.538, 1.911, 4.375], [10.346, 5.461, 0.68], [8.646, 1.648, 10.415], [5.632, 6.984, 3.212], [10.504, 3.349, 10.077], [9.144, 3.185, 3.732], [8.42, 1.798, 7.771], [4.922, 0.913, 2.589], [1.455, 6.906, 5.495], [5.179, 10.474, 11.048], [10.872, 11.101, 3.547], [6.076, 3.864, 7.911], [1.379, 1.735, 2.797], [10.221, 2.014, 1.527], [6.135, 9.459, 2.487], [3.417, 3.699, 2.305], [10.558, 10.647, 10.932], [5.905, 1.87, 9.639], [1.832, 0.63, 5.85], [7.63, 3.998, 9.932], [3.262, 1.736, 0.401], [0.025, 6.759, 2.871], [5.429, 5.697, 10.07], [7.873, 10.085, 11.051], [7.78, 5.025, 5.395], [0.609, 8.86, 1.689], [5.282, 3.307, 0.582], [6.926, 0.164, 4.56], [4.674, 8.301, 9.786], [9.276, 1.012, 5.034], [2.79, 10.82, 1.712]], "Ta": [[11.012, 3.69, 0.842], [10.554, 7.308, 1.165], [2.384, 2.559, 5.657], [4.393, 5.564, 3.281], [2.309, 0.131, 7.566], [7.258, 7.823, 2.513], [1.003, 5.507, 3.983], [0.328, 9.37, 9.478], [4.385, 7.06, 0.018], [1.294, 8.641, 5.94], [10.636, 1.888, 3.698], [6.801, 5.661, 8.851], [6.557, 0.083, 2.743], [3.453, 11.106, 10.846], [8.301, 8.867, 7.706], [2.266, 9.154, 2.368], [7.741, 4.276, 3.201], [3.551, 4.126, 0.212], [9.345, 10.299, 4.422], [6.434, 9.158, 10.241], [5.794, 4.535, 5.983], [4.677, 2.444, 8.248], [6.851, 2.608, 11.106]]}}, "structure_relaxed_by_dft": {"cubic_cell_side_angstrom": 11.079, "positions_angstrom": {"Nb": [[9.151, 0.349, 0.529], [9.116, 3.194, 8.787], [3.014, 1.454, 2.461], [9.306, 5.389, 6.437], [7.34, 1.148, 6.149]], "O": [[0.572, 0.069, 8.484], [7.579, 7.457, 9.389], [6.643, 9.586, 8.483], [2.93, 5.743, 10.749], [10.013, 3.701, 7.085], [9.537, 9.472, 8.679], [2.005, 9.609, 10.259], [8.285, 8.568, 3.827], [6.321, 6.429, 7.335], [3.781, 3.443, 9.468], [8.788, 7.79, 1.277], [8.755, 5.176, 8.41], [0.817, 3.609, 4.946], [1.625, 3.43, 0.066], [2.497, 6.734, 3.096], [4.5, 6.311, 5.436], [7.054, 0.937, 0.999], [8.657, 10.85, 2.44], [10.542, 9.158, 5.355], [8.995, 7.248, 6.879], [7.863, 5.802, 2.989], [8.174, 10.097, 6.313], [6.295, 7.541, 0.66], [7.149, 2.554, 4.949], [4.459, 5.4, 1.582], [10.965, 7.671, 10.354], [3.648, 8.133, 1.258], [2.057, 9.172, 4.198], [5.613, 1.244, 6.881], [0.809, 8.449, 7.802], [0.672, 4.258, 2.435], [10.405, 5.583, 5.018], [3.39, 0.433, 8.907], [4.27, 3.792, 6.381], [2.452, 10.002, 6.563], [7.469, 3.302, 1.877], [2.869, 4.623, 4.347], [5.718, 4.521, 4.07], [2.891, 2.24, 7.326], [3.419, 1.803, 4.455], [10.171, 5.278, 0.571], [8.575, 1.598, 10.233], [5.553, 7.155, 3.307], [10.536, 3.257, 9.873], [9.488, 3.137, 3.8], [8.231, 1.844, 7.634], [4.879, 0.825, 2.719], [1.414, 6.826, 5.475], [5.149, 10.35, 10.938], [10.752, 0.012, 3.694], [6.132, 4.032, 7.856], [1.245, 1.685, 3.046], [10.152, 1.952, 1.226], [6.248, 9.372, 2.319], [3.222, 3.241, 2.098], [10.545, 10.506, 10.909], [5.91, 1.887, 9.502], [1.108, 1.403, 5.888], [7.7, 3.989, 10.072], [3.199, 1.481, 0.387], [10.973, 6.588, 2.82], [5.536, 5.493, 10.196], [7.923, 9.945, 10.958], [7.706, 4.971, 5.559], [0.653, 8.57, 1.574], [5.226, 3.191, 0.548], [7.164, 11.073, 4.429], [4.701, 8.079, 9.733], [9.368, 0.992, 5.359], [2.712, 10.561, 1.71]], "Ta": [[11.032, 3.576, 0.809], [10.451, 7.102, 1.058], [2.604, 3.002, 5.51], [4.249, 5.803, 3.436], [2.005, 0.461, 7.455], [7.264, 7.598, 2.543], [0.983, 5.48, 3.939], [0.284, 9.271, 9.442], [4.421, 6.89, 0.036], [1.165, 8.603, 5.878], [10.86, 1.83, 4.405], [6.931, 5.687, 8.994], [6.552, 0.03, 2.63], [3.377, 10.856, 10.713], [8.202, 8.787, 7.685], [2.261, 8.78, 2.387], [7.73, 3.943, 3.556], [3.47, 3.957, 0.232], [9.176, 10.247, 4.395], [6.462, 9.024, 10.304], [5.694, 5.077, 6.05], [4.792, 2.595, 8.128], [6.823, 2.543, 11.061]]}}, "run_times": ["melt and quench on the learned potential PET-MAD-S 1.6 (with VASP's single points, to correct its pressure), 6 runs (98 atoms): 8,027 to 9,165 s each on 4 vCPUs (AMD EPYC).", "r²SCAN+rVV10 relaxation in VASP, 6 runs (98 atoms): 529 to 2,122 s each on 16 vCPUs (AMD EPYC, Intel Xeon).", "r²SCAN response to a field in VASP, 4 runs (98 atoms): 1,409 to 6,591 s each on 16 vCPUs (AMD EPYC, Intel Xeon).", "r²SCAN+rVV10 force constants in VASP, 4 runs (98 atoms): 693 to 2,460 s each on 16 vCPUs (AMD EPYC, Intel Xeon).", "r²SCAN+rVV10 elastic constants in VASP, 6 runs (98 atoms): 886 to 1,579 s each on 16 vCPUs (AMD EPYC).", "HSE06 levels in VASP, 4 runs (98 atoms): 266 to 953 s each on 16 vCPUs (AMD EPYC, Intel Xeon).", "r²SCAN optical spectrum in VASP, 4 runs (98 atoms): 605 to 1,630 s each on 16 vCPUs (AMD EPYC, Intel Xeon)."]}